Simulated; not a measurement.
{"formula": "Cu", "space_group": "Fm-3m", "property": "relaxed structure and ground state", "method": {"name": "BLYP", "program": "dft", "in_general": "The crystal is relaxed with density functional theory in a plane-wave PAW code, using BLYP, a GGA functional, with spin. DFT starts from a learned potential's guess (PET-MAD or PET-OMat) where that lies near the starting structure, and from the starting structure too where the guess goes far. A few collinear magnetic orders are tried wherever a moment survives, and the relaxation keeps the starting symmetry unless such an order lowers it. All this is at 0 K, for perfectly ordered crystals, without zero-point energy, spin–orbit coupling, a Hubbard U or long-range dispersion forces."}, "structure": {"cell": {"a": 3.702}, "sites": [["Cu", "4a", 0, 0, 0]], "relaxed_in": "BLYP", "starting_structure": "a measured one from the Crystallography Open Database", "before_relaxation": {"space_group": "Fm-3m", "cell": {"a": 3.613}, "sites": [["Cu", "4a", 0, 0, 0]]}}, "values": {"volume_Å3_per_atom": 12.69, "density_g_per_cm3": 8.32, "formation_energy_eV_per_atom": 0.0, "band_gap_eV": 0.0, "magnetic_order": "none"}, "measured": ["Measured at 293 K: a = 3.613 Å (Suh et al., Journal of Materials Science, 1988; COD 9013014). The relaxed volume is 7.6% larger."], "notes_on_the_results": {"notes": ["Relaxed Cu: space group Fm-3m, 1 atom in the primitive cell, 12.69 Å³ per atom, 8.32 g/cm³", "Neighbours: Cu has 12 Cu at 2.62 Å [cuboctahedron].", "Formation energy: 0.000 eV per atom, from fcc Cu (space group Fm-3m).", "Magnetism: no moments. No lower state came from starting with parallel spins.", "Band gap (BLYP): none, so it is a metal. The density of states at the Fermi level, averaged over about 0.1 eV, is 0.31 per eV per atom."]}, "run_times": {"this_calculation": ["BLYP single point, 3 runs (1 atom): from 1 s (9×9×9 k-mesh, spin-polarised) to 1 s (16×16×16 k-mesh, light settings) on 4 vCPUs (AMD EPYC), summing to 3 s.", "BLYP relaxation, 2 runs (1 atom): 4 s (20×20×20 k-mesh, 8 steps) and 4 s (25×25×25 k-mesh, 4 steps) on 4 vCPUs (AMD EPYC).", "BLYP single point with band energies (1 atom, 15×15×15 k-mesh, bands at 467 k-points): 1 s on 4 vCPUs (AMD EPYC).", "Together these used 48 vCPU-seconds."]}}